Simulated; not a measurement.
{"formula": "BaSrBi", "space_group": "P4/nmm", "property": "relaxed structure and formation energy", "method": {"name": "r²SCAN+rVV10", "program": "our DFT code", "known_error": "On compounds with a large volume per atom in our tests, it missed measured formation enthalpies by 0.06 eV per atom and volumes by 1.7% on average. Its competing phases and elements may have used any of our builds. Put on one zero, their energies agreed within 0.13 meV per atom in nine of ten, but about one magnetic run in fifty ended in another state."}, "notes": ["A learned potential took the relaxation's first steps, and DFT finished it. No distortion of lower symmetry was looked for, except any that an order of spins or orbitals brings, so the crystal may be unstable against one.", "The hull is built from a list of measured and predicted phases of these elements, in the same method. Most of those were relaxed by a learned potential and then loosely by DFT, which in a few left the potential's cell as it was.", "Without spin–orbit coupling, which lowers free atoms of Tl, Pb, Bi and Po, the cohesive energy is too high.", "The formation energy is relative to bcc Ba, fcc Sr (ferromagnetic in r²SCAN+rVV10, unlike the real metal; the moments lower that metal by about 8 meV per Sr atom) and rhombohedral Bi."], "caution": "Some of these results are doubtful; see the notes after them.", "values": {"formation_energy_eV_per_atom": -0.974, "energy_above_hull_meV_per_atom": 45, "cohesive_energy_eV_per_atom": 3.21, "band_gap_eV": 0.0, "states_at_fermi_level_per_eV_per_atom": 0.04, "unenhanced_sommerfeld_coefficient_mJ_per_K2_per_mol_of_atoms": 0.09, "density_g_per_cm3": 5.74, "volume_Å3_per_atom": 41.88, "magnetic_order": "antiferromagnetic", "kind_of_order_is_decided_in_this_method": true, "net_moment_μB_per_formula_unit": 0.0, "formation_energy_with_spin_orbit_eV_per_atom": -0.956, "band_gap_with_spin_orbit_eV": 0.0, "states_at_fermi_level_with_spin_orbit_per_eV_per_atom": null, "dimensions_of_bonding": 3, "is_polar": false, "nearest_neighbours_Å": {"Sr–Bi": 3.56, "Ba–Bi": 3.68}, "neighbours": {"Ba": "5 Bi (1 at 3.68 and 4 at 3.74 Å), 4 Sr at 4.24 Å and 4 Ba at 4.57 Å", "Sr": "4 Bi at 3.56 Å, 4 Sr at 3.63 Å and 4 Ba at 4.24 Å", "Bi": "4 Sr at 3.56 Å and 5 Ba (1 at 3.68 and 4 at 3.74 Å)"}, "lowest_mixture_of_other_formulas": [{"formula": "Ba5Bi3", "space_group": "P6_3/mcm", "share_of_atoms": 0.523, "formation_energy_eV_per_atom": -1.155, "structure_is_from": "the Materials Project"}, {"formula": "Sr5Bi3", "space_group": "P6_3/mcm", "share_of_atoms": 0.365, "formation_energy_eV_per_atom": -1.096, "structure_is_from": "the Materials Project"}, {"formula": "BaSr17", "space_group": "C2/m", "share_of_atoms": 0.111, "formation_energy_eV_per_atom": -0.011, "structure_is_by_analogy": true}], "energy_above_that_mixture_meV_per_atom": 32}, "structure": {"origin_choice": 2, "cell": {"a": 5.136, "c": 9.525}, "sites": [["Ba", "2c", 0.25, 0.25, 0.3544], ["Sr", "2a", 0.75, 0.25, 0], ["Bi", "2c", 0.25, 0.25, 0.7406]], "relaxed_in": "r²SCAN+rVV10", "before_relaxation": {"source": "a calculated one from the Alexandria database", "space_group": "P4/nmm", "origin_choice": 2, "cell": {"a": 5.215, "c": 9.58}, "sites": [["Ba", "2c", 0.25, 0.25, 0.3559], ["Sr", "2a", 0.75, 0.25, 0], ["Bi", "2c", 0.25, 0.25, 0.7436]]}}, "notes_on_the_results": {"notes": ["The values with spin–orbit coupling rest on a further run, with no atom moved and the spins started along c. All the others leave it out. In our tests on six compounds, our DFT code and VASP differed by 0.01 eV per atom on average in the coupling's effect on the formation energy. The states vary steeply with energy near the Fermi level, so their average can be far from the density at that level itself.", "The states at the Fermi level are averaged over about 0.1 eV. Its bands overlap so little that this average may be what gives it most of them, so they and the Sommerfeld coefficient are only rough.", "The crystal lies 45 meV per atom above another structure of this formula, one from our own calculations in space group I4/mmm. That structure has a formation energy of −1.019 eV per atom and 42.0 Å³ per atom, and is listed with 6 atoms in its primitive cell. On its own mesh of k-points, that structure's gap is zero in r²SCAN+rVV10.", "The relaxed crystal is itself among the listed phases, one from Alexandria.", "DFT often gives a metal weak moments that the real one lacks, so this one's may not be real.", "Any gap is under 0.05 eV, as the valence and conduction bands touch or nearly do. They are at most 0.04 eV apart.", "With spin–orbit coupling it has no gap, as the valence and conduction bands touch.", "Its bands, in r²SCAN+rVV10, touch or overlap only slightly, and that functional can close a real gap."]}, "run_times": {"relaxation_and_ground_state": ["The learned potential PET-MAD, first guess at the structure, which DFT may not use (6 atoms): 11 s on 4 vCPUs (Intel Xeon).", "Our DFT code, r²SCAN+rVV10 single point, 7 runs (6 atoms): from 8 s (192 k-points, light settings) to 20 s (256 k-points, spin-polarised, light settings) on 4 vCPUs (AMD EPYC), summing to 91 s.", "Our DFT code, r²SCAN+rVV10 single point, 6 runs (12 atoms, spin-polarised, light settings): from 9 s (96 k-points) to 18 s (128 k-points) on 16 vCPUs (AMD EPYC), summing to 71 s.", "Our DFT code, r²SCAN+rVV10 relaxation, 4 runs (spin-polarised): from 13 s (6 atoms, 150 k-points, 6 steps) to 21 s (12 atoms, 196 k-points, 4 steps) on 16 vCPUs (AMD EPYC), summing to 72 s.", "Our DFT code, r²SCAN+rVV10 single point with band energies, 3 runs (12 atoms, 196 k-points, spin-polarised): from 12 s (bands at 10 k-points) to 34 s (bands at 79 k-points) on 16 vCPUs (AMD EPYC), summing to 63 s.", "Our DFT code, r²SCAN+rVV10 single point with density of states (12 atoms, 36 k-points, 288-point k-mesh for the density of states, spin-polarised): 36 s on 16 vCPUs (AMD EPYC).", "Our DFT code, r²SCAN+rVV10+SOC single point with density of states (12 atoms, 36 k-points, 288-point k-mesh for the density of states): 40 s on 16 vCPUs (AMD EPYC).", "Our DFT code, r²SCAN+rVV10+SOC single point with band energies (12 atoms, 36 k-points, bands at 12 k-points): 26 s on 16 vCPUs (AMD EPYC).", "Together these used 89 vCPU-minutes."]}}